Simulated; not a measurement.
{"formula": "Pb2EuS3", "space_group": "P-3m1", "property": "Mössbauer parameters", "of": {"nucleus": "151Eu"}, "method": {"name": "r²SCAN+rVV10", "program": "dft", "known_error": "In our tests its isomer shifts missed 26 measured ones by 1.3 mm/s on average, of a range of 14."}, "notes": ["The parameters are for atoms at rest. Velocities are for the γ ray of 21.54 keV. The coupling is eQVzz, for the ground level's tabulated quadrupole moment Q of +903 mb (Stone, IAEA, INDC(NDS)-0833, 2021).", "The isomer shift is against EuF₃, from the density at the nucleus by a straight line that is fitted to the measured shifts of 26 sites. It spreads the shifts of Eu(II) about half as widely again as they are measured. For Eu(III) it has held only in oxides and a fluoride. Beside Cl and Br, r²SCAN left that ion partly divalent, and its shift 4 mm/s too low. We haven't compared this nucleus's calculated couplings with measured ones.", "Spin–orbit coupling is left out, which can move the gradients at and beside Pb and Eu. In our tests it moved some heavy elements' by next to nothing, and Bi's in Bi₂Se₃ by over half.", "The gradients are those of the magnetic state, whose order, uneven filling of the orbitals or slight distortion can give a site a gradient or an asymmetry that the structure's symmetry forbids.", "In a metal, Eu that is really trivalent or of intermediate valence can come out too nearly divalent, with a shift that is several mm/s too low.", "The remaining notes are on the crystal's structure and ground state.", "r²SCAN can make the volume of a compound of divalent Eu 5% too small."], "caution": "The crystal's structure or ground state is in some doubt; see the notes after the results.", "structure": {"cell": {"a": 4.191, "c": 10.284}, "sites": [["Pb", "2d", "1/3", "2/3", 0.3322], ["Eu", "1a", 0, 0, 0], ["S", "1b", 0, 0, 0.5], ["S", "2d", "1/3", "2/3", 0.8407]], "relaxed_in": "r²SCAN+rVV10", "starting_structure": "a calculated one from the Open Quantum Materials Database"}, "values": {"sites": {"Eu": {"isomer_shift_mm_per_s": -10.8, "quadrupole_coupling_mm_per_s": 2.35, "Vzz_1e21_V_per_m2": 1.87, "asymmetry": 0, "Vzz_axis": "along c"}}}, "ground_state": {"method": "r²SCAN+rVV10", "program": "dft", "energy_above_hull_meV_per_atom": 15, "magnetic_order": "ferromagnetic", "kind_of_order_is_decided_in_this_method": false}, "notes_on_the_results": {"notes": ["No hyperfine field is given, since in our tests at Eu and Gd its contact part was 3 to 8 times the whole measured field.", "The remaining notes are on the crystal's structure and ground state.", "The magnetic order is undecided, since the lowest states are too close to rank with confidence.", "r²SCAN puts europium's filled 4f states too high, which often closes a gap, and then makes its magnetic order unreliable. In that functional the crystal's electrons nearly fill whole bands, so the real one may well be a semiconductor.", "Spin–orbit coupling takes the ground state's density of states at the Fermi level from 0.06 to 0.00 per eV per atom.", "r²SCAN+rVV10 can choose the wrong magnetic order in a metal."]}, "run_times": {"this_property": ["r²SCAN+rVV10 single point with electric field gradients, 2 runs (6 atoms, spin-polarised): 29 s (1,125 k-points) and 4.1 min (3,087 k-points) on 16 vCPUs (Intel Xeon)."]}}